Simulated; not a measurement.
{"material": "amorphous Si₈₀Zn₂₀ oxide", "family": "silicate glasses and oxynitrides", "design": {"base": "Si", "second": "Zn", "second_percent": 20, "third": null, "third_percent": 0, "fourth": null, "fourth_percent": 0, "nitrogen": 0}, "nominal_atomic_percent": {"O": 64.29, "Si": 28.57, "Zn": 7.14}, "method": "One cell of this glass, which learned potentials quenched from the melt and DFT then relaxed. One cell's values scatter about the glass's. Springs kept the hot anions from pairing. So fast a quench leaves more disorder than a real glass has, and the composition may really crystallise or unmix. VASP then calculated the cells in r²SCAN+rVV10 at one k-point, without spin. A cell counts as relaxed if no force is over 0.15 eV/Å. A learned potential proposes how the ions follow a strain or a field, and directions in which it slides are pinned. That can leave one cell's modulus a fifth too high. The moduli are Voigt's averages, an upper bound. Neighbours are counted within 1.32 times the cation's usual distance to its three nearest anions, and their means are over the cations. The mean bond length averages each kind of bond's median. The formation energy is from the elements' crystals and molecules, whose runs had their own cutoff and k-meshes, with no correction. The electrons' responses are plain r²SCAN's. The spectrum is of independent electrons on a finer mesh, with the empty bands raised by HSE06's shift. Tauc's line is fitted where α is 30,000 to 200,000 per cm, and no gap is given where it ends well below the cells' lowest transitions. The index is at 633 nm, from ε∞ in a finite field, with that spectrum's dispersion.", "check_against_measurements": {"summary": "Against measurements on dense films and bulk glasses of oxides and oxynitrides, this method's mean error, and its root-mean-square error in a change, were: density 1% low and 5% (45 cases); Young's modulus 18% low and 21% (29 cases); index 1% high and 3% (34 cases); dielectric constant κ 3% low and 37% (76 cases); Tauc gap 13% low and 23% (31 cases, and 1 with no value). Over amorphous materials of all sorts, they were 1% high and 2% for 50 bond lengths, and 1% high and 13% for 53 coordination numbers. No formation energy or thermal conductivity was compared.", "properties": {"density": {"bar": "met", "least_change_taken_as_resolved": "12%"}, "Young's modulus": {"bar": "missed, with an error in a change of 21% (23% among films), against a bar of 11% and 64% for predicting no change", "least_change_taken_as_resolved": "26%"}, "refractive index": {"bar": "missed, with an error in a change of 4.1% among films, against a bar of 3.5% and 19% for predicting no change", "least_change_taken_as_resolved": "7%"}, "dielectric constant κ": {"bar": "missed, with an error in a change of 37% (45% among films), against a bar of 15% and 90% for predicting no change", "least_change_taken_as_resolved": "45%"}, "Tauc gap": {"bar": "missed, with an error in a change of 23%, against a bar of 9% and 39% for predicting no change", "least_change_taken_as_resolved": "26%"}, "mean bond length": {"bar": "missed, with an error in a change of 2.7% among films, against a bar of 2% and 22% for predicting no change", "least_change_taken_as_resolved": "4%"}, "mean coordination number": {"bar": "missed, with an error in a change of 13% (15% among films), against a bar of 10% and 69% for predicting no change", "least_change_taken_as_resolved": "17%"}}}, "atoms_in_the_cell": {"O": 63, "Si": 28, "Zn": 7}, "density_g_per_cm3": 2.657, "youngs_modulus_gpa": 47.368, "mean_coordination": 3.971, "mean_bond_length_angstrom": 1.685, "formation_energy_ev_per_atom": -2.749, "static_dielectric_constant": 5.779, "refractive_index": 1.527, "tauc_gap_ev": 4.614, "bulk_modulus_gpa": 22.725, "shear_modulus_gpa": 20.549, "electronic_dielectric_constant": 2.303, "hse06_gap_between_levels_at_gamma_ev": 4.82, "failures": [], "structure_from_the_learned_potential": {"cubic_cell_side_angstrom": 11.376, "positions_angstrom": {"O": [[4.333, 7.132, 6.023], [9.402, 5.212, 7.49], [4.497, 2.178, 7.786], [0.644, 10.834, 11.266], [7.487, 6.607, 11.308], [3.566, 0.432, 9.595], [2.883, 9.568, 10.975], [5.809, 8.939, 1.309], [7.272, 4.318, 1.103], [5.344, 6.109, 1.427], [6.133, 5.075, 6.36], [0.08, 9.757, 5.464], [5.384, 1.687, 1.84], [5.525, 5.914, 4.01], [0.13, 1.157, 9.242], [3.998, 2.136, 5.023], [6.077, 0.357, 8.438], [5.227, 2.338, 10.243], [7.031, 9.966, 6.788], [3.332, 0.318, 0.943], [5.557, 4.919, 10.517], [1.606, 6.841, 5.699], [4.895, 11.271, 6.066], [3.407, 4.23, 6.642], [0.179, 0.494, 4.038], [2.884, 2.347, 2.508], [6.868, 2.931, 4.31], [7.244, 1.239, 6.258], [8.959, 1.228, 4.229], [10.493, 8.78, 3.16], [1.217, 8.774, 1.597], [3.596, 3.812, 0.468], [10.702, 7.096, 1.009], [7.35, 9.093, 10.482], [8.571, 3.715, 10.148], [2.349, 11.285, 5.454], [1.202, 4.131, 1.607], [9.842, 0.24, 2.044], [9.5, 7.659, 10.07], [3.378, 5.022, 2.784], [7.236, 7.11, 8.731], [0.192, 2.044, 0.331], [9.617, 0.457, 10.851], [6.15, 9.398, 4.371], [10.412, 7.372, 5.381], [4.009, 0.026, 3.458], [10.794, 2.597, 2.831], [7.032, 7.414, 5.789], [7.54, 10.932, 0.937], [3.379, 3.996, 9.272], [0.135, 0.737, 6.661], [1.923, 2.328, 7.761], [11.306, 5.752, 10.075], [11.145, 4.879, 5.447], [8.999, 3.27, 5.778], [10.9, 3.166, 7.564], [0.641, 8.292, 10.468], [8.262, 2.09, 1.037], [9.988, 4.104, 0.941], [8.771, 9.344, 5.055], [0.558, 6.659, 3.357], [3.823, 7.675, 3.026], [5.36, 10.732, 10.879]], "Si": [[4.893, 1.244, 9.076], [6.402, 5.547, 0.369], [8.574, 3.576, 0.341], [0.415, 1.823, 7.818], [10.886, 7.141, 10.731], [10.26, 8.873, 4.767], [7.215, 9.046, 5.456], [4.506, 6.208, 2.772], [6.309, 0.026, 6.863], [7.877, 7.627, 10.073], [3.769, 10.924, 10.966], [3.956, 1.144, 2.195], [8.009, 2.152, 5.156], [4.443, 3.748, 10.483], [1.339, 9.372, 0.057], [10.115, 4.146, 6.516], [3.249, 3.203, 7.853], [0.056, 7.809, 2.251], [11.264, 3.221, 1.411], [10.287, 1.141, 3.306], [2.772, 3.819, 1.853], [11.213, 0.759, 10.771], [3.825, 0.564, 5.05], [6.514, 9.86, 0.246], [8.781, 0.52, 0.85], [0.728, 11.257, 5.42], [5.741, 6.432, 5.543], [0.216, 6.365, 4.947]], "Zn": [[9.911, 4.778, 9.369], [5.06, 9.422, 2.902], [2.957, 5.964, 6.704], [2.965, 7.669, 4.654], [5.241, 3.438, 5.556], [7.606, 5.862, 7.457], [6.735, 2.755, 2.419]]}}, "structure_relaxed_by_dft": {"cubic_cell_side_angstrom": 11.207, "positions_angstrom": {"O": [[4.333, 7.071, 6.401], [9.322, 5.204, 7.369], [4.537, 2.302, 7.596], [0.62, 10.63, 11.016], [7.396, 6.592, 0.141], [3.602, 0.585, 9.418], [2.88, 9.431, 10.559], [5.647, 8.748, 1.26], [7.07, 4.222, 1.06], [5.312, 6.008, 1.747], [6.016, 4.86, 6.539], [11.057, 9.709, 5.311], [5.231, 1.667, 1.796], [5.153, 5.672, 4.311], [0.044, 1.037, 8.985], [3.858, 2.074, 4.91], [6.107, 0.447, 8.333], [5.273, 2.508, 10.047], [6.991, 9.785, 6.672], [3.247, 0.214, 0.891], [5.353, 5.122, 10.472], [1.652, 6.99, 5.683], [4.882, 11.134, 6.005], [3.179, 4.234, 6.442], [0.349, 0.535, 3.822], [2.69, 2.237, 2.42], [6.796, 2.898, 4.252], [7.271, 1.218, 6.171], [8.913, 1.172, 4.143], [10.374, 8.659, 2.965], [1.325, 8.618, 1.451], [3.521, 3.73, 0.459], [10.67, 6.892, 0.931], [7.39, 8.991, 10.384], [8.326, 3.673, 9.856], [2.333, 10.921, 5.385], [1.123, 4.127, 1.443], [9.766, 0.226, 1.935], [9.392, 7.34, 9.866], [3.212, 4.874, 2.813], [7.004, 6.94, 8.743], [0.09, 2.019, 0.2], [9.382, 0.346, 10.608], [5.675, 8.981, 4.514], [10.232, 7.274, 5.203], [3.937, 11.153, 3.389], [10.583, 2.634, 2.704], [6.949, 7.176, 5.808], [7.389, 10.731, 1.085], [3.345, 4.081, 9.074], [0.153, 0.86, 6.397], [1.976, 2.221, 7.721], [0.092, 5.516, 9.858], [11.172, 4.887, 5.405], [9.001, 3.272, 5.608], [10.808, 3.2, 7.499], [0.682, 8.097, 10.162], [8.1, 2.035, 0.949], [9.743, 4.097, 0.785], [8.428, 9.094, 4.67], [0.68, 6.589, 3.287], [3.648, 7.551, 3.189], [5.345, 10.583, 10.673]], "Si": [[4.936, 1.39, 8.906], [6.247, 5.578, 0.533], [8.332, 3.516, 0.226], [0.444, 1.811, 7.654], [10.822, 6.901, 10.495], [9.986, 8.735, 4.541], [6.994, 8.779, 5.385], [4.29, 6.073, 2.976], [6.316, 0.039, 6.775], [7.785, 7.472, 10.008], [3.756, 10.785, 10.701], [3.816, 1.08, 2.138], [7.989, 2.142, 5.055], [4.371, 3.85, 10.319], [1.374, 9.194, 11.118], [10.07, 4.176, 6.388], [3.204, 3.235, 7.679], [0.175, 7.67, 2.148], [11.021, 3.226, 1.262], [10.215, 1.142, 3.18], [2.647, 3.737, 1.807], [10.974, 0.687, 10.522], [3.762, 0.497, 4.981], [6.434, 9.69, 0.268], [8.623, 0.471, 0.818], [0.709, 11.083, 5.247], [5.606, 6.239, 5.781], [0.347, 6.394, 4.881]], "Zn": [[9.884, 4.534, 9.19], [4.881, 9.232, 2.843], [2.783, 5.975, 6.825], [3.291, 7.943, 5.002], [5.126, 3.375, 5.46], [7.502, 5.607, 7.598], [6.585, 2.716, 2.381]]}}, "run_times": ["melt and quench on the learned potential PET-MAD-S 1.6 (with VASP's single points, to correct its pressure), 6 runs (98 to 101 atoms): 7,512 to 8,126 s each on 4 vCPUs (AMD EPYC).", "r²SCAN+rVV10 relaxation in VASP, 6 runs (98 to 101 atoms): 575 to 4,090 s each on 16 vCPUs (AMD EPYC, Intel Xeon).", "r²SCAN response to a field in VASP, 4 runs (98 to 101 atoms): 1,590 to 2,271 s each on 16 vCPUs (AMD EPYC).", "r²SCAN response to a field in VASP (again, by damped steps, as the Born charges had missed their sum rule), 4 runs (98 to 101 atoms): 1,680 to 2,824 s each on 16 vCPUs (AMD EPYC, Intel Xeon).", "r²SCAN+rVV10 force constants in VASP, 4 runs (98 to 101 atoms): 867 to 1,365 s each on 16 vCPUs (AMD EPYC, Intel Xeon).", "r²SCAN+rVV10 elastic constants in VASP, 6 runs (98 to 101 atoms): 1,898 to 3,241 s each on 16 vCPUs (AMD EPYC, Intel Xeon).", "HSE06 levels in VASP, 4 runs (98 to 101 atoms): 171 to 245 s each on 16 vCPUs (AMD EPYC, Intel Xeon).", "r²SCAN optical spectrum in VASP, 4 runs (98 to 101 atoms): 456 to 879 s each on 16 vCPUs (AMD EPYC, Intel Xeon)."]}